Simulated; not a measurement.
{"capacitor": "A film of wurtzite Al₀.₆₇Sc₀.₃₃N (0001), 8 cation planes thick, at the polar bulk's lattice, between Pt(110) electrodes", "model": "It's a periodic stack at 0 K, which starts as one domain with abrupt, coherent interfaces, though the search may move their outermost anions. One slab of the electrode joins the film's top to the next image's bottom, which shorts the capacitor. The cell's area is 82.9 Å², each plane has 9 of the film's cations, and the electrodes are strained onto it. The alloy is one ordered arrangement, with the same composition in every layer, and its rarer cations in zigzag chains of neighbours across the film, so its gap can differ from a random alloy's. Unless a change is named, the film starts stoichiometric, in whole bilayers. Polarisation is counted from the flat, layered form's, so it points to the metal-polar face.", "method": "Plane-wave PAW DFT in VASP 6.6.1 at 520 eV, with 3 irreducible k-points, Gaussian smearing of 0.15 eV and no spin. For each face the learned potential PET-MAD proposed structures, from a basin-hopping search of the registry and the outermost atoms' places, at one orientation of the electrode. Where it found several low ones, they were ranked by three DFT steps each, in a film of 6 cation planes whose middle was held as in the bulk. The whole stack's atoms and its third cell vector were then relaxed in r²SCAN+rVV10, with PET-MAD proposing the steps. Every other method is a single point on that structure. A barrier is the distance from the Fermi level to the film's band edge, extrapolated to its outermost cations along the straight line of the electrostatic potential at its middle's atoms, whose slope is the field. In a polar (001) fluorite that line is fitted with a tail from each face, which falls to 31% a plane, so its field is the one that the middle would have without the faces' distortions. r²SCAN+rVV10's edges are those of a crystal that repeats the film's middle, on a Γ-centred mesh and without spin–orbit coupling. Each other method's edges are those, moved by its difference from r²SCAN+rVV10 in the bulk. r²SCAN+rVV10, PBEsol, LDA and RPBE, whose gaps are too small, are each self-consistent in the whole stack, as is TASK, whose gap is wider. The values with HSE06's edges keep r²SCAN+rVV10's potential and Fermi level in the stack. The polarisation is the Berry phase of the crystal that repeats the middle, and the displacement field adds the electrons' response to the film's field, by PBEsol's optical permittivity. A layer's offset is null where it lacks a fifth or more of the bulk's anions. A contact is a pair within 1.2 times the sum of its covalent radii, and isn't a bond where anions lie between two metals.", "known_errors": "These ideal interfaces miss our marks against measured ones, which are rough, oxidised and full of defects. Our 52 barriers with HSE06's edges are a mean of 0.6 eV (28%) off, counting three that we couldn't calculate as wholly wrong, and their changes between electrodes 0.47 eV (94%), with 71% of signs right. In GaN the Fermi level always came out too near the valence band, by up to 1.2 eV. In our own tests, HSE06 in the whole stack differed from its edges alone by a mean of 0.15 eV, and by up to 0.7 (25%). An electrode twice as thick moved two stacks' barriers by up to 0.07 eV (3%), and Quantum ESPRESSO matched VASP's PBEsol barriers to a mean of 0.01 eV (under 1%). The barriers' changes on switching also miss our mark. Eight are a mean of 0.7 eV (130%) from measured ones, which is worse than guessing no change. SrRuO₃'s screening length on BaTiO₃ is 2.1 and 3.4 times two measured ones. An electrode twice as thick moved two stacks' changes by 0.05 eV (14 and 10%). Faces of nearly the same energy can have very different barriers, and the search can miss a lower one. Between HfO₂, Hf₀.₅Zr₀.₅O₂ and ZrO₂ on one electrode, beyond the usual shift between those films, 30% of the barriers differed by over 0.25 eV (14% of their mean), and the worst by 2.5 eV, which can reverse the change on switching. So such a difference may come from the face that was found, and not from the film or electrode.", "doubts": ["The electrode is strained by up to 6.5%."], "the_film's_bulk": {"lattice": "stress-free", "atoms_in_its_cell": 12, "that_cell's_r²SCAN+rVV10_edges_A": [5.636, 5.657, 4.96], "angles_deg": [90.0, 90.0, 119.9], "gaps_eV": {"r²SCAN+rVV10": 3.28, "PBEsol": 2.8, "LDA": 2.75, "RPBE": 2.94, "TASK": 3.93, "HSE06": 4.2}, "the_polar_phase's_r²SCAN+rVV10_polarisation_across_the_film_uC_per_cm2": 106.3, "its_PBEsol_optical_permittivity": 5.7}, "the_electrodes": {"crystal": "fcc Pt", "face": "Pt(110)", "r²SCAN+rVV10_bulk_a_b_c_A": [3.935, 3.935, 3.935], "principal_strains_to_fit_the_film_percent": [1.3, -6.5], "atomic_planes": 7, "atoms_in_its_first_plane": {"Pt": 8}}, "on_switching": {"about": "The downward state is the upward one inverted. Each polarity has its own lowest interfaces, so these include any change in their bonding or registry, which a real electrode may not follow. The effective screening length is ε₀ times the barrier's change over the displacement field's, and is negative where that bonding outweighs the imperfect screening.", "either_electrode": {"electron_barrier_with_the_polarisation_pointing_away_less_towards_it_eV": {"the_methods_agree_in_sign": "yes"}}}, "polarised_upwards": {"outcome": "It stays polar, with 98% of the bulk's polarisation across its middle.", "between_the_outermost_cation_planes_A": 17.41, "barriers_at_the_bottom_and_top_eV": {"HSE06's edges on r²SCAN+rVV10's line-up": {"for_electrons": [2.31, 2.15], "for_holes": [1.81, 1.97]}, "r²SCAN+rVV10": {"for_electrons": [1.97, 1.81], "for_holes": [1.24, 1.4]}, "PBEsol": {"for_electrons": [1.64, 1.5], "for_holes": [1.08, 1.22]}, "LDA": {"for_electrons": [1.61, 1.46], "for_holes": [1.06, 1.21]}, "RPBE": {"for_electrons": [1.75, 1.6], "for_holes": [1.12, 1.26]}, "TASK": {"for_electrons": [2.47, 2.29], "for_holes": [1.37, 1.56]}, "PBEsol_on_a_finer_k-mesh": {"for_electrons": [1.64, 1.49], "for_holes": [1.07, 1.22]}}, "r²SCAN+rVV10_in_the_middle": {"upward_polarisation_of_its_structure_at_no_field_uC_per_cm2": 104.5, "upward_displacement_field_uC_per_cm2": 104.1, "strain_across_the_film_percent": 0.0}, "r²SCAN+rVV10_cation_planes_from_the_bottom": {"height_A": [0.0, 2.48, 4.96, 7.44, 9.92, 12.4, 14.86, 17.41], "cations'_offset_above_their_layer's_anions_A": [0.42, 0.5, 0.5, 0.5, 0.5, 0.49, 0.49, 0.57], "that_offset_in_the_bulk_A": [0.5, 0.5, 0.5, 0.5, 0.5, 0.5, 0.5, 0.5], "states_at_the_Fermi_level_per_eV_and_cation": [0.026, 0.0044, 0.00047, 0.00012, 0.00023, 0.0011, 0.0093, 0.019], "cations'_mean_Bader_charge_e": [2.22, 2.23, 2.23, 2.23, 2.23, 2.23, 2.23, 2.19]}, "r²SCAN+rVV10_interfaces": {"bottom": {"outermost_cations_to_the_electrode's_first_plane_A": 2.4, "that_plane's_buckling_A": 0.17, "outermost_non-metals'_heights_beyond_those_cations_A": {"N": [0.01, 0.33, 0.34, 0.42, 0.42, 0.57, 0.57, 0.59, 0.59]}, "contacts_from_the_film_to_the_electrode": [{"pair": "N–Pt", "per_nm2": 9.6, "shortest_and_mean_A": [2.02, 2.09]}, {"pair": "Al–Pt", "per_nm2": 7.2, "shortest_and_mean_A": [2.69, 2.88]}, {"pair": "Sc–Pt", "per_nm2": 10.9, "shortest_and_mean_A": [2.73, 3.13]}], "Bader_charge_of_the_electrode's_nearer_half_e_per_nm2": 0.66, "outermost_non-metals'_mean_Bader_charges_e": {"N": -1.83}, "search": "Of 192 structures relaxed on PET-MAD, no other was distinct and low enough to try in DFT."}, "top": {"outermost_cations_to_the_electrode's_first_plane_A": 2.09, "that_plane's_buckling_A": 0.42, "outermost_non-metals'_heights_beyond_those_cations_A": {"N": [-0.63, -0.62, -0.62, -0.62, -0.62, -0.55, -0.53, -0.47, -0.47]}, "contacts_from_the_film_to_the_electrode": [{"pair": "N–Pt", "per_nm2": 2.4, "shortest_and_mean_A": [2.34, 2.34]}, {"pair": "Al–Pt", "per_nm2": 14.5, "shortest_and_mean_A": [2.53, 2.68]}, {"pair": "Sc–Pt", "per_nm2": 13.3, "shortest_and_mean_A": [2.74, 3.01]}], "Bader_charge_of_the_electrode's_nearer_half_e_per_nm2": -5.49, "outermost_non-metals'_mean_Bader_charges_e": {"N": -2.14}, "search": "PET-MAD relaxed 192 structures, and DFT tried 4. In J/m² over the chosen one they had 0.00, 0.12, 0.16, 0.13 in r²SCAN+rVV10, roughly, and 0.00, 0.26, 0.28, 0.28 on PET-MAD."}}, "r²SCAN+rVV10_structure": {"formula": "Sc24N72Al48Pt56", "cell_A": [[5.636, 0.0, 0.0], [-2.818, 14.715, 0.0], [-1.402, -0.03, 30.674]], "only_these_atoms_are_printed": "those from 0.7 Å inside the outermost cations' planes to 3.7 Å outside", "atoms_x_y_z_A": "Pt 4.59 0.77 -2.47; Pt 1.78 4.20 -2.46; Pt -1.10 11.63 -2.44; Pt -1.10 8.05 -2.43; Pt 4.61 4.44 -2.41; Pt 1.79 0.52 -2.41; Pt 1.71 11.70 -2.31; Pt 1.71 7.99 -2.30; N 1.83 3.25 -0.59; N 4.64 1.70 -0.59; N 1.74 6.81 -0.57; N 1.74 12.85 -0.57; N -1.08 8.02 -0.42; N -1.09 11.65 -0.42; N 2.03 0.06 -0.34; N -0.79 4.89 -0.33; Sc -0.05 9.83 -0.11; Sc 2.77 14.62 -0.08; Sc 2.78 5.05 -0.07; Al 0.03 3.20 -0.05; Al 2.85 1.75 -0.05; N 1.99 9.83 -0.01; Al 0.00 13.10 0.02; Al 0.00 6.57 0.03; Al 2.79 11.48 0.15; Al 2.79 8.18 0.16; N 0.06 6.64 16.78; N 0.06 13.03 16.78; N 0.02 3.15 16.79; N 2.84 1.81 16.79; N -0.12 9.83 16.79; N 2.64 4.95 16.86; N 5.45 0.01 16.87; N 2.89 8.11 16.93; N 2.89 11.56 16.94; Al -0.85 8.19 17.29; Al -0.85 11.47 17.29; Al 1.83 6.55 17.35; Al 1.83 13.11 17.37; Al 1.83 3.30 17.39; Al 4.65 1.66 17.39; Sc 1.87 0.05 17.43; Sc 4.68 4.91 17.45; Sc 1.77 9.83 17.69; Pt 3.10 7.75 19.24; Pt 3.10 11.88 19.25; Pt 0.32 7.85 19.50; Pt 0.32 11.78 19.51; Pt 0.32 1.06 19.59; Pt 3.16 3.85 19.60; Pt 3.18 0.97 19.66; Pt 0.36 3.94 19.66; Pt -1.10 9.81 20.66; Pt 1.73 9.81 20.67; Pt -1.11 13.68 20.78; Pt -1.11 5.96 20.78; Pt 1.73 13.68 20.81; Pt 1.73 5.95 20.81"}}, "run_times": ["r²SCAN+rVV10 relaxation of the film's bulk crystal in VASP (12 atoms): 1,844 s on 32 vCPUs (AMD EPYC).", "r²SCAN+rVV10, PBEsol, LDA, RPBE, TASK band edges of the film's bulk crystal in VASP (12 atoms): 82 s on 32 vCPUs (Intel Xeon).", "HSE06 band edges of the film's bulk crystal in VASP (12 atoms): 927 s on 32 vCPUs (AMD EPYC).", "r²SCAN+rVV10 Berry phases and PBEsol optical permittivity of the film's bulk crystal in VASP (12 atoms): 672 s on 32 vCPUs (AMD EPYC).", "r²SCAN+rVV10 relaxation of an electrode's bulk crystal in VASP (4 atoms): 309 s on 16 vCPUs (AMD EPYC).", "search for an interface's structure with the learned potential PET-MAD, 2 runs (128 atoms): 456 to 499 s each on 32 vCPUs (AMD EPYC, Intel Xeon).", "first relaxation of a capacitor with the learned potential PET-MAD, 5 runs (164 to 200 atoms): 22 to 28 s each on 8 vCPUs (AMD EPYC).", "r²SCAN+rVV10 relaxation of a capacitor in VASP, with steps from PET-MAD, 6 runs (164 to 200 atoms): 2,735 to 8,004 s each on 32 vCPUs (AMD EPYC, Intel Xeon).", "r²SCAN+rVV10 single point of a capacitor in VASP, with Bader charges by critic2 (200 atoms): 2,276 s on 32 vCPUs (AMD EPYC).", "PBEsol, LDA, RPBE single points of a capacitor in VASP (200 atoms): 1,755 s on 32 vCPUs (Intel Xeon).", "PBEsol single point of a capacitor in VASP (200 atoms): 1,529 s on 32 vCPUs (AMD EPYC).", "r²SCAN+rVV10 single point of a capacitor with spin in VASP (200 atoms): 4,622 s on 32 vCPUs (AMD EPYC).", "TASK single point of a capacitor in VASP (200 atoms): 2,121 s on 32 vCPUs (AMD EPYC).", "r²SCAN+rVV10 band edges and Berry phase of a crystal that repeats the film's middle in VASP (12 atoms): 115 s on 32 vCPUs (Intel Xeon)."]}